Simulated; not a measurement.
{"formula": "Y4Ru3Rh", "space_group": "Pmmm", "property": "orbital make-up of the electronic states", "method": {"name": "r²SCAN, with Löwdin's projections of the states", "program": "our DFT code", "known_error": "In our tests on 61 crystals, our DFT code and VASP agreed within 0.05 eV on a centre and 1 point on a share nine times in ten, but another choice of orbitals often changes a share by 10 to 60% of itself, and typically moves a centre by 0.1 eV, or by 0.3 for an early metal's d and 0.7 for a metal's p."}, "notes": ["Our DFT code projects the states on free atoms' orbitals, made orthogonal by Löwdin's method, and our own script averages over energy, so counts and shares are approximate.", "A shell's centre is the mean energy of the middle 80% of its filled states, over all its element's atoms, and its marks are the means around their 10% and 90% points. Its count includes its share of the bonds, so a formally empty shell has one too.", "Energies are from the Fermi level, and states are counted down to −12 eV, or −17 for Y 4d. A shell may have gaps between its marks, so its centre is a mean and needn't be a level. Weight in a distant band can pull a mark far out, and the centre too.", "Densities of states are of both spins, and are converged to about 5%, except beside narrow peaks and in dips. Those at the Fermi level are averaged over about 0.1 eV, so beside a steep edge they take in its tail.", "The rest of the states lies in shells that aren't named, such as most elements' outer s, or in no orbital, as between the atoms. Most metals' empty p shells aren't projected on, so their neighbours' counts and shares take in part of that weight.", "The d shell of Y is wide enough to take in part of the neighbours' states, so its weight in the filled states and at the Fermi level can be too high."], "values": {"filled_shells": {"Y 4d": {"electrons_per_atom": 2.0, "centre_eV": -1.91, "lower_mark_eV": -3.1, "upper_mark_eV": -0.5}, "Ru 4d": {"electrons_per_atom": 7.5, "centre_eV": -1.44, "lower_mark_eV": -2.6, "upper_mark_eV": -0.5}, "Rh 4d": {"electrons_per_atom": 8.4, "centre_eV": -2.21, "lower_mark_eV": -3.1, "upper_mark_eV": -1.1}}, "states_at_the_fermi_level_per_eV_per_atom": 0.56, "mean_states_per_eV_per_atom_in_ranges_from_the_fermi_level": {"−1.5 to 0 eV": 1.51, "−0.3 to 0 eV": 0.64, "0 to 0.3 eV": 0.51, "0 to 1.5 eV": 0.39}, "shares_at_the_fermi_level_percent": {"Ru 4d": 37, "Y 4d": 33, "Rh 4d": 8, "the rest": 23}, "states_at_the_fermi_level_per_eV_per_atom_of_its_element": {"Y 4d": 0.37, "Ru 4d": 0.55, "Rh 4d": 0.34}}, "structure": {"cell": {"a": 3.403, "b": 4.802, "c": 9.592}, "sites": [["Y", "1a", 0, 0, 0], ["Y", "1c", 0, 0, 0.5], ["Y", "2r", 0, 0.5, 0.2474], ["Ru", "1f", 0.5, 0.5, 0], ["Ru", "2s", 0.5, 0, 0.2515], ["Rh", "1h", 0.5, 0.5, 0.5]], "relaxed_in": "r²SCAN", "starting_structure": "a calculated one from the Alexandria database"}, "ground_state": {"method": "r²SCAN", "program": "our DFT code", "energy_above_hull_meV_per_atom": 19, "magnetic_order": "none"}, "notes_on_the_results": {"notes": ["Within 1.5 eV of the Fermi level the density of states, per eV and atom and averaged over about 0.1 eV, is highest (2.08) at the lower end of that range. Within 1.5 eV of the Fermi level it is lowest (0.24) at +0.75 eV."]}, "run_times": {"this_property": ["Our DFT code, r²SCAN single point with density of states (8 atoms, 320 k-points, 1,862-point k-mesh for the density of states): 21 s on 16 vCPUs (AMD EPYC)."]}}